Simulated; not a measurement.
{"material": "amorphous SiO₂/largely crystalline HfO₂ with an oxide layer of 75% Po and 25% Dy", "family": "dipole layers between amorphous silica and largely crystalline hafnia", "design": {"dopant": "Dy", "codopant": "Po", "share": 75}, "added_cations_1e14_per_cm2": {"Dy": 1.81, "Po": 5.44}, "method": "Learned potentials made this structure. NEP89 quenched the two films, and PET-MAD relaxed them, and then, with every mass set to 25 u, melted the middle of the stack at 5000 K, held it at 3200 K for 4.5 ps, cooled it to 1400 K in 9 ps and then to 100 K, and relaxed it. r²SCAN in our DFT code at 500 eV (PAW, Γ point, dipole correction) then relaxed it for up to 12 steps, towards 0.12 eV/Å. Atoms tagged 0 stayed where the potentials put them, and those tagged 2 moved as one body. The undoped stacks' and crystalline oxides' values were calculated beforehand in our DFT code, with the same PAW files. A threshold shift is the vacuum step of a blank, which is the same stack with a layer of HfO₂, less this stack's. The learned potential is poor for open 4f shells, so it melted Y in place of Dy, and only the DFT relaxation tells the two apart. There Dy is trivalent, with its 4f electrons held in the core, so their levels are left out of the gap.", "check_against_measurements": "This method missed its check: for six elements, differences between mean shifts were 0.32 V off, where 0.25 was allowed and predicting no change gives 0.44. That supports a large change's direction, and not its size. The other quantities are unchecked. Measured with Dy alone, in other stacks: about −0.25 V from a 1 nm cap, of which an unknown share reached the interface (Van Elshocht et al., Journal of Vacuum Science and Technology B 27, 209, 2009). No measured shift was compared for Po.", "limits": "There is no silicon channel, gate metal or fixed charge, and the layer was put at the interface by hand. The potentials have no explicit long-range electrostatics. PET-MAD's energies favour large dipoles more than r²SCAN's do, so it probably exaggerates differences between layers. The slab's free faces can set its gap. The melt's height is fixed by an assumed volume for each oxide, which the added thickness mostly repeats.", "note": "This is one small glass. Its step scatters from glass to glass by 0.6 to 1.2 V, depending on the layer, so only the mean of many is a prediction. A state's shares are as our DFT code divides it among the atoms, and another division would give other shares.", "caution": "Some of these results are doubtful; see the notes after them.", "zero_of_the_shifts": "The blank only adds HfO₂ to HfO₂, which should shift nothing, yet its vacuum step lies 0.26 ± 0.05 V from that of the stack with no layer, for an unknown cause. So the zero of these shifts is unsure by about that much, and those from the blank were mostly more negative than the measured ones.", "threshold_shift_of_all_cells_V": {"mean": -0.756, "standard_error": 0.068, "cells": 127, "mean_from_the_stack_with_no_layer": -0.495}, "r2SCAN": {"vacuum_step_hafnia_less_silica_eV": -1.136, "slab_gap_eV": 3.505, "highest_filled_state_shares": {"Si": 0.0, "O": 0.95, "Hf": 0.05, "Po": 0.0, "Dy": 0.0}, "lowest_empty_state_shares": {"Si": 0.02, "O": 0.47, "Hf": 0.02, "Po": 0.47, "Dy": 0.02}, "threshold_shift_V": -0.26, "largest_force_left_eV_per_angstrom": 0.051, "dopants": {"Dy": {"effective_coordination_number": 7.0, "oxygen_bond_angstrom": 2.353, "share_of_its_oxygens_on_Si": 0.36, "share_of_its_oxygens_on_Hf": 0.36}, "Po": {"effective_coordination_number": 3.99, "oxygen_bond_angstrom": 2.108, "share_of_its_oxygens_on_Si": 0.45, "share_of_its_oxygens_on_Hf": 0.32}}, "Si_O_Si_bridges": 42, "oxygens_on_one_Si": 12, "O_O_bonds": 0}, "structure_from_the_learned_potentials": {"cell_angstrom": [10.5, 10.5, 29.0], "elements": "Si O O Si O O O O O O O O O O Si O O O O Si O Si O Si O O O Si O O Si O Si Si O O O O O Si O O Si Si Si Si Si O O O O O O Si Si O O O Si Si Si Si O O O O O O Si Si O O O O Hf O O Hf Hf O O Hf O O O O O Hf Hf O O Hf Hf O O Hf O O O O O Hf O O O Hf Hf Hf O O Hf O O O Hf O O O O O O O O Hf O Hf Hf Hf Hf O O O O O O O O Hf Hf Hf Hf O O O O O O O O O O Po Po Po O Dy Po O O O O O Po Dy Po O O", "tags": "10011111001101001000000010101101100110010001010000011001001111001111100122122122222111111222112121112121222112121222112211221121211122121222111111111111111111111111111", "positions_angstrom": [[5.647, 5.357, 9.686], [6.033, 1.217, 6.102], [3.886, 8.082, 8.418], [3.199, 4.644, 11.535], [1.025, 4.806, 18.282], [9.239, 1.063, 13.043], [10.466, 0.482, 9.416], [6.796, 4.312, 10.067], [4.447, 2.524, 7.829], [1.002, 2.716, 5.066], [2.553, 8.654, 13.554], [6.918, 1.715, 10.149], [8.086, 0.843, 7.788], [1.497, 7.629, 9.552], [3.244, 1.565, 8.358], [6.092, 9.52, 7.634], [1.888, 5.452, 11.116], [9.304, 9.105, 7.837], [6.905, 5.936, 5.831], [1.547, 9.244, 5.669], [5.449, 5.414, 8.081], [9.769, 4.477, 8.298], [0.288, 3.91, 7.198], [2.596, 6.413, 5.792], [0.894, 10.45, 14.346], [10.462, 9.365, 5.39], [8.136, 9.937, 10.024], [6.982, 0.121, 6.804], [3.089, 3.028, 11.832], [4.255, 4.891, 10.346], [2.14, 1.703, 5.68], [6.111, 5.919, 12.927], [6.438, 7.185, 11.931], [4.805, 9.402, 8.605], [7.857, 9.764, 5.736], [8.942, 3.28, 9.05], [1.518, 10.401, 11.642], [8.753, 5.523, 7.608], [1.642, 5.239, 5.194], [2.048, 10.183, 13.184], [5.622, 3.816, 5.93], [9.032, 7.354, 5.773], [8.516, 5.862, 6.044], [9.338, 7.049, 12.733], [4.952, 2.414, 6.278], [1.082, 1.029, 10.52], [9.152, 8.893, 6.202], [4.192, 6.049, 5.773], [2.104, 0.169, 5.128], [2.278, 7.878, 5.087], [9.487, 4.816, 5.183], [2.425, 1.595, 9.761], [6.82, 0.095, 12.202], [5.515, 5.344, 6.445], [2.284, 7.912, 8.169], [5.462, 9.848, 10.049], [2.138, 6.531, 7.347], [2.01, 1.713, 7.316], [9.066, 10.403, 8.786], [0.807, 6.391, 10.381], [9.768, 2.505, 12.472], [7.808, 3.084, 10.219], [3.814, 0.082, 8.196], [1.738, 9.137, 7.273], [0.005, 5.382, 9.417], [5.349, 2.698, 13.952], [6.083, 6.774, 10.397], [5.356, 8.282, 12.51], [6.794, 0.141, 10.6], [0.465, 4.179, 5.608], [3.65, 2.209, 5.331], [6.007, 8.152, 15.04], [7.365, 10.112, 23.868], [2.117, 3.101, 23.886], [7.435, 8.462, 19.734], [2.118, 10.106, 23.873], [4.561, 6.598, 23.934], [2.416, 8.428, 19.749], [5.99, 3.101, 22.394], [9.805, 3.105, 23.932], [7.365, 3.108, 23.862], [0.745, 10.106, 22.402], [9.806, 6.608, 23.925], [0.998, 6.625, 20.275], [8.688, 3.067, 19.894], [3.507, 3.083, 20.077], [6.273, 4.493, 18.17], [4.947, 3.019, 18.634], [7.402, 4.758, 19.755], [2.117, 6.608, 23.884], [4.561, 3.096, 23.929], [0.747, 3.108, 22.411], [2.349, 4.763, 19.763], [5.174, 5.31, 15.406], [10.13, 4.856, 22.116], [4.944, 10.207, 18.609], [2.153, 8.354, 21.922], [0.925, 1.36, 18.288], [6.222, 1.379, 18.278], [8.938, 7.99, 18.497], [7.402, 8.356, 21.917], [10.468, 6.583, 18.468], [10.128, 8.357, 22.11], [6.179, 10.101, 20.26], [2.156, 4.858, 21.929], [8.66, 8.356, 23.499], [3.409, 1.349, 23.507], [7.651, 1.347, 19.713], [8.516, 3.187, 11.678], [7.403, 4.864, 21.913], [2.317, 1.364, 19.772], [4.56, 10.098, 23.932], [6.585, 6.637, 20.192], [9.806, 10.106, 23.925], [8.656, 1.356, 23.496], [7.4, 1.357, 21.91], [1.041, 8.436, 18.275], [3.414, 6.564, 19.535], [10.129, 1.359, 22.112], [4.874, 1.349, 22.11], [3.512, 10.156, 20.09], [3.601, 5.084, 13.043], [4.879, 4.852, 22.119], [3.409, 8.348, 23.508], [6.175, 3.043, 20.299], [10.0, 4.966, 15.04], [8.657, 4.856, 23.499], [10.198, 10.146, 18.521], [5.991, 10.102, 22.399], [0.969, 3.098, 20.238], [10.197, 6.684, 16.432], [8.982, 1.312, 18.119], [2.153, 1.361, 21.922], [4.877, 8.35, 22.116], [9.046, 5.264, 18.818], [7.367, 6.607, 23.878], [6.515, 8.87, 17.968], [0.748, 6.607, 22.407], [5.996, 6.602, 22.404], [3.412, 4.849, 23.512], [10.15, 3.114, 18.425], [3.131, 6.896, 16.125], [0.984, 10.116, 20.238], [3.655, 4.558, 18.017], [0.415, 2.25, 11.349], [3.723, 1.343, 18.181], [9.767, 8.008, 14.013], [1.166, 6.016, 14.449], [9.875, 3.594, 16.495], [9.047, 5.558, 13.27], [8.74, 10.097, 19.964], [3.398, 2.831, 13.852], [4.463, 6.494, 17.626], [6.767, 4.639, 14.426], [7.772, 10.098, 14.927], [4.173, 6.903, 14.116], [5.919, 9.918, 13.901], [10.396, 7.091, 11.512], [9.793, 9.618, 16.47], [8.001, 5.802, 15.615], [3.816, 8.595, 18.155], [10.3, 3.306, 13.775], [1.037, 7.88, 15.257], [7.992, 8.101, 16.246], [9.573, 0.769, 15.07], [3.296, 0.713, 13.477], [7.948, 7.682, 12.135]]}, "structure_after_r2SCAN": {"cell_angstrom": [10.5, 10.5, 29.0], "elements": "Si O O Si O O O O O O O O O O Si O O O O Si O Si O Si O O O Si O O Si O Si Si O O O O O Si O O Si Si Si Si Si O O O O O O Si Si O O O Si Si Si Si O O O O O O Si Si O O O O Hf O O Hf Hf O O Hf O O O O O Hf Hf O O Hf Hf O O Hf O O O O O Hf O O O Hf Hf Hf O O Hf O O O Hf O O O O O O O O Hf O Hf Hf Hf Hf O O O O O O O O Hf Hf Hf Hf O O O O O O O O O O Po Po Po O Dy Po O O O O O Po Dy Po O O", "tags": "10011111001101001000000010101101100110010001010000011001001111001111100122122122222111111222112121112121222112121222112211221121211122121222111111111111111111111111111", "positions_angstrom": [[5.582, 5.409, 9.677], [6.033, 1.217, 6.102], [3.886, 8.082, 8.418], [3.126, 4.684, 11.515], [0.907, 4.825, 17.912], [9.217, 1.158, 12.952], [10.489, 0.491, 9.324], [6.748, 4.406, 10.105], [4.447, 2.524, 7.829], [1.002, 2.716, 5.066], [2.457, 8.751, 13.45], [6.841, 1.793, 10.059], [8.086, 0.843, 7.788], [1.481, 7.66, 9.54], [3.244, 1.565, 8.358], [6.092, 9.52, 7.634], [1.838, 5.558, 11.153], [9.304, 9.105, 7.837], [6.905, 5.936, 5.831], [1.547, 9.244, 5.669], [5.449, 5.414, 8.081], [9.769, 4.477, 8.298], [0.288, 3.91, 7.198], [2.596, 6.413, 5.792], [0.837, 10.59, 14.274], [10.462, 9.365, 5.39], [8.146, 10.036, 10.038], [6.982, 0.121, 6.804], [2.977, 3.072, 11.811], [4.188, 4.931, 10.331], [2.14, 1.703, 5.68], [5.982, 6.073, 12.786], [6.3, 7.349, 11.802], [4.805, 9.402, 8.605], [7.857, 9.764, 5.736], [8.885, 3.308, 9.017], [1.449, 10.472, 11.582], [8.753, 5.523, 7.608], [1.642, 5.239, 5.194], [1.968, 10.286, 13.119], [5.622, 3.816, 5.93], [9.032, 7.354, 5.773], [8.516, 5.862, 6.044], [9.195, 7.187, 12.576], [4.952, 2.414, 6.278], [1.055, 1.074, 10.435], [9.152, 8.893, 6.202], [4.192, 6.049, 5.773], [2.104, 0.169, 5.128], [2.278, 7.878, 5.087], [9.487, 4.816, 5.183], [2.437, 1.624, 9.755], [6.75, 0.254, 12.156], [5.515, 5.344, 6.445], [2.284, 7.912, 8.169], [5.468, 9.88, 10.032], [2.138, 6.531, 7.347], [2.01, 1.713, 7.316], [9.068, 10.416, 8.765], [0.758, 6.442, 10.352], [9.744, 2.575, 12.337], [7.738, 3.15, 10.171], [3.814, 0.082, 8.196], [1.738, 9.137, 7.273], [0.018, 5.366, 9.415], [5.17, 2.765, 14.048], [5.962, 6.881, 10.282], [5.214, 8.443, 12.354], [6.771, 0.231, 10.552], [0.465, 4.179, 5.608], [3.65, 2.209, 5.331], [5.89, 8.264, 14.841], [7.266, 10.123, 23.489], [2.018, 3.112, 23.506], [7.313, 8.483, 19.389], [2.018, 10.116, 23.494], [4.461, 6.609, 23.555], [2.338, 8.434, 19.39], [5.89, 3.112, 22.015], [9.705, 3.116, 23.552], [7.265, 3.119, 23.482], [0.645, 10.117, 22.022], [9.707, 6.619, 23.546], [0.902, 6.639, 19.912], [8.561, 3.076, 19.502], [3.399, 3.087, 19.687], [6.159, 4.488, 17.766], [4.823, 3.022, 18.234], [7.262, 4.768, 19.38], [2.017, 6.619, 23.505], [4.461, 3.107, 23.55], [0.647, 3.118, 22.031], [2.249, 4.777, 19.39], [5.051, 5.5, 15.248], [10.03, 4.867, 21.737], [4.821, 10.23, 18.243], [2.054, 8.364, 21.543], [0.802, 1.363, 17.906], [6.107, 1.389, 17.874], [8.863, 8.046, 18.207], [7.302, 8.366, 21.538], [10.342, 6.585, 18.17], [10.028, 8.368, 21.731], [6.066, 10.126, 19.882], [2.057, 4.869, 21.55], [8.56, 8.367, 23.12], [3.31, 1.359, 23.128], [7.521, 1.359, 19.336], [8.442, 3.236, 11.625], [7.304, 4.874, 21.534], [2.205, 1.381, 19.388], [4.46, 10.109, 23.553], [6.452, 6.649, 19.794], [9.707, 10.117, 23.546], [8.557, 1.367, 23.117], [7.3, 1.368, 21.531], [0.966, 8.429, 17.901], [3.33, 6.567, 19.22], [10.029, 1.37, 21.733], [4.774, 1.36, 21.731], [3.408, 10.194, 19.727], [3.55, 5.094, 13.026], [4.779, 4.863, 21.74], [3.309, 8.359, 23.128], [6.052, 3.046, 19.902], [9.902, 5.069, 14.764], [8.557, 4.867, 23.12], [10.079, 10.127, 18.229], [5.891, 10.113, 22.02], [0.861, 3.112, 19.849], [10.071, 6.738, 16.163], [8.865, 1.293, 17.742], [2.054, 1.372, 21.543], [4.777, 8.361, 21.737], [8.907, 5.299, 18.488], [7.267, 6.618, 23.499], [6.418, 8.881, 17.622], [0.648, 6.618, 22.028], [5.896, 6.613, 22.025], [3.312, 4.86, 23.133], [10.035, 3.118, 18.084], [3.003, 6.995, 15.872], [0.888, 10.119, 19.862], [3.538, 4.588, 17.638], [0.338, 2.316, 11.172], [3.59, 1.352, 17.773], [9.622, 8.115, 13.864], [1.07, 6.116, 14.213], [9.691, 3.609, 16.161], [8.896, 5.675, 13.069], [8.617, 10.13, 19.639], [3.235, 2.896, 13.82], [4.383, 6.501, 17.31], [6.601, 4.775, 14.273], [7.64, 10.252, 14.806], [4.032, 7.046, 13.9], [5.808, 10.058, 13.796], [10.277, 7.196, 11.379], [9.722, 9.624, 16.19], [7.867, 5.884, 15.408], [3.734, 8.604, 17.829], [10.36, 3.444, 13.544], [0.95, 7.95, 15.105], [7.918, 8.161, 15.957], [9.479, 0.847, 14.965], [3.218, 0.807, 13.432], [7.811, 7.842, 11.996]]}, "notes_on_the_results": {"known_limit": "Where our DFT code holds a lanthanide's 4f shell in the core, it uses pslibrary's PAW files with an added f projector. That projector was set by agreement with VASP, so a repeat in VASP isn't wholly independent. "}, "run_times": ["melt and quench of 2 cells with the learned potential PET-MAD, 64 runs (167 atoms): 2,096 to 4,806 s each on 4 vCPUs (AMD EPYC, Intel Xeon).", "r²SCAN relaxation in our DFT code, 128 runs (167 atoms): 538 to 2,374 s each on 16 vCPUs (AMD EPYC, Intel Xeon).", "HSE06 single point in our DFT code, 4 runs (167 atoms): 766 to 1,958 s each on 16 vCPUs (AMD EPYC, Intel Xeon)."]}